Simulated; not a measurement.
{"material": "amorphous SiO₂/largely crystalline HfO₂ with an oxide layer of 50% Gd and 50% Sm, at 3.6×10¹⁴ cations/cm²", "family": "thinner and thicker dipole layers between amorphous silica and largely crystalline hafnia", "design": {"dopant": "Sm", "codopant": "Gd", "share": 50, "cations": 4}, "added_cations_1e14_per_cm2": {"Gd": 1.81, "Sm": 1.81}, "method": "Learned potentials made this structure. NEP89 quenched the two films, and PET-MAD relaxed them, and then, with every mass set to 25 u, melted the middle of the stack at 5000 K, held it at 3200 K for 4.5 ps, cooled it to 1400 K in 9 ps and then to 100 K, and relaxed it. r²SCAN in VASP at 420 eV (PAW, Γ point, dipole correction) then relaxed it for up to 12 steps, towards 0.12 eV/Å. Atoms tagged 0 stayed where the potentials put them, and those tagged 2 moved as one body. A threshold shift is the vacuum step of a blank, which is the same stack with a layer of HfO₂, less this stack's. The learned potential is poor for open 4f shells, so it melted Y in place of Gd, and only the DFT relaxation tells the two apart. There Gd is trivalent, with its 4f electrons held in the core, so their levels are left out of the gap. The learned potential is poor for open 4f shells, so it melted Y in place of Sm, and only the DFT relaxation tells the two apart. There Sm is trivalent, with its 4f electrons held in the core, so their levels are left out of the gap. Our DFT code has no PAW file of Eu, Gd or Yb with 4f in the core, so VASP calculated these cells. The undoped ones are our DFT code's. The blank's layer has as many cations as this one. What HSE06 adds to the blank is taken from a blank with eight. No cell was tested for whether bonds still join the silica to the hafnia.", "check_against_measurements": "At this dose the method failed its check. With La, Al and Y, mean shifts from the blank were 0.165 V off, where predicting no shift gives 0.166, though the three came out in the measured order. From the stack with no layer, which wasn't the check's zero, they were 0.05 V off. The measured values were interpolated or scaled from other doses, and the other elements and quantities are unchecked at this one. Measured with Gd alone, in other stacks: about −0.35 V from a cap of unknown dose, though +0.11 V without the gate's silicon overlayer (Caraveo-Frescas et al., Applied Physics Letters, 2012). No measured shift was compared for Sm.", "limits": "There is no silicon channel, gate metal or fixed charge, and the layer was put at the interface by hand. The potentials have no explicit long-range electrostatics. PET-MAD's energies favour large dipoles more than r²SCAN's do, so it probably exaggerates differences between layers. The slab's free faces can set its gap. The melt's height is fixed by an assumed volume for each oxide, which the added thickness mostly repeats.", "note": "This is one small glass. Its step scatters from glass to glass by 0.6 to 1.2 V, depending on the layer, so only the mean of many is a prediction. A state's shares are of its weight inside VASP's PAW spheres, and another division would give other shares.", "caution": "Some of these results are doubtful; see the notes after them.", "zero_of_the_shifts": "The blank only adds HfO₂ to HfO₂, which should shift nothing, yet its vacuum step lies 0.21 ± 0.05 V from that of the stack with no layer, for an unknown cause. So the zero of these shifts is unsure by about that much, and those from the blank were mostly more negative than the measured ones.", "threshold_shift_of_all_cells_V": {"mean": -0.301, "standard_error": 0.076, "cells": 128, "mean_from_the_stack_with_no_layer": -0.088}, "r2SCAN": {"vacuum_step_hafnia_less_silica_eV": -1.781, "slab_gap_eV": 4.243, "highest_filled_state_shares": {"Si": 0.01, "O": 0.95, "Hf": 0.0, "Sm": 0.0, "Gd": 0.05}, "lowest_empty_state_shares": {"Si": 0.0, "O": 0.15, "Hf": 0.85, "Sm": 0.01, "Gd": 0.0}, "threshold_shift_V": 0.629, "largest_force_left_eV_per_angstrom": 0.238, "dopants": {"Gd": {"effective_coordination_number": 4.99, "oxygen_bond_angstrom": 2.258, "share_of_its_oxygens_on_Si": 0.45, "share_of_its_oxygens_on_Hf": 0.73}, "Sm": {"effective_coordination_number": 5.65, "oxygen_bond_angstrom": 2.382, "share_of_its_oxygens_on_Si": 0.45, "share_of_its_oxygens_on_Hf": 0.73}}, "Si_O_Si_bridges": 41, "oxygens_on_one_Si": 14, "O_O_bonds": 0}, "structure_from_the_learned_potentials": {"cell_angstrom": [10.5, 10.5, 28.0], "elements": "Si O O O O Si O Si O O O O O O O O Si O O O O Si Si O Si Si Si Si O O O O O O O O O Si O O O Si Si O O O Si O Si Si Si Si O O Si O O O O O O O Si Si O O Si Si O Si O O Hf O O O Hf O O Hf O Hf Hf Hf O O O Hf Hf Hf O O O O O O O O O O O Hf O Hf Hf O O O Hf Hf O Hf O Hf O O O O O Hf Hf O O O O O Hf O O O O Hf Hf O Hf O O O O O O O Hf Hf O O O O O Sm O Sm Gd Gd", "tags": "1111100110011010000000000111011101111111110010011001101101101011000000012121111111212112121212121221222211211111112122222122211122122111222212221111111111", "positions_angstrom": [[1.629, 0.314, 11.786], [5.704, 2.795, 10.292], [8.81, 4.261, 13.199], [2.184, 6.888, 12.149], [4.743, 0.439, 10.511], [8.188, 0.898, 6.867], [1.486, 5.811, 5.218], [6.068, 1.352, 10.954], [9.467, 6.137, 15.045], [5.612, 6.841, 7.214], [10.018, 4.666, 8.477], [10.093, 1.548, 9.173], [8.094, 3.589, 9.894], [2.063, 1.444, 7.838], [8.661, 9.071, 10.586], [3.98, 1.221, 5.889], [5.26, 0.381, 6.46], [0.76, 6.857, 7.533], [5.217, 0.581, 8.061], [10.128, 4.132, 5.971], [8.543, 2.496, 7.194], [6.962, 6.324, 8.013], [1.515, 7.2, 6.127], [6.756, 0.891, 6.055], [4.861, 9.972, 9.169], [1.973, 5.468, 11.412], [8.961, 2.209, 10.172], [9.847, 1.699, 15.012], [9.312, 0.175, 5.893], [2.375, 9.453, 12.244], [6.162, 4.77, 11.751], [3.459, 4.82, 11.45], [3.102, 7.544, 6.341], [0.124, 0.178, 12.314], [4.467, 3.254, 13.194], [6.284, 1.106, 12.555], [6.232, 9.26, 9.687], [3.265, 2.237, 13.676], [1.691, 0.285, 10.141], [9.882, 2.628, 11.406], [6.386, 5.411, 9.259], [4.7, 4.752, 12.524], [1.259, 4.335, 5.931], [4.125, 8.691, 8.476], [1.513, 5.67, 9.861], [7.865, 5.227, 7.148], [2.407, 1.551, 6.208], [8.546, 0.817, 14.478], [10.122, 7.594, 15.005], [0.943, 5.465, 8.354], [9.067, 4.085, 7.226], [7.783, 9.14, 9.246], [8.217, 4.598, 17.229], [0.387, 9.993, 7.757], [10.175, 3.565, 12.67], [0.096, 2.513, 13.828], [1.448, 0.438, 5.512], [2.425, 1.602, 12.427], [4.714, 5.957, 13.586], [7.754, 7.709, 8.446], [0.869, 4.597, 12.251], [8.077, 10.421, 8.212], [6.605, 4.174, 10.288], [2.041, 8.148, 13.128], [0.643, 8.482, 5.574], [5.111, 9.277, 6.136], [0.287, 9.986, 6.134], [4.492, 8.036, 7.019], [2.027, 2.975, 5.474], [0.948, 0.635, 8.758], [1.867, 4.512, 7.434], [2.429, 2.983, 14.834], [8.499, 9.71, 21.244], [0.554, 1.018, 15.949], [4.618, 9.703, 22.73], [6.036, 0.785, 16.903], [1.989, 2.92, 16.745], [9.211, 2.916, 15.918], [8.536, 0.646, 17.148], [1.991, 6.189, 17.32], [3.483, 7.712, 16.92], [4.65, 7.86, 18.58], [0.664, 0.948, 22.34], [6.031, 1.16, 14.512], [7.384, 0.961, 20.96], [8.706, 6.233, 19.124], [8.868, 9.612, 19.239], [5.916, 0.956, 22.354], [7.414, 6.473, 17.498], [3.256, 6.194, 21.249], [6.716, 2.945, 15.348], [1.809, 9.696, 22.768], [5.864, 2.93, 18.325], [4.618, 6.197, 22.731], [3.352, 6.246, 19.08], [1.81, 6.193, 22.768], [8.966, 8.767, 14.837], [7.063, 6.209, 22.782], [1.813, 2.694, 22.767], [2.99, 8.32, 14.442], [4.668, 4.453, 20.766], [0.666, 7.946, 22.345], [4.664, 0.951, 20.768], [0.665, 4.446, 22.344], [8.15, 4.614, 15.025], [3.472, 2.723, 19.148], [4.621, 2.705, 22.723], [0.745, 2.79, 18.411], [7.515, 2.407, 17.227], [10.057, 8.072, 18.691], [0.76, 7.656, 16.247], [4.572, 1.118, 18.415], [6.754, 6.062, 15.604], [9.965, 4.413, 18.509], [9.911, 0.96, 20.757], [3.314, 4.521, 17.108], [9.916, 7.954, 20.761], [4.668, 7.945, 20.772], [9.868, 9.709, 22.715], [5.915, 4.456, 22.356], [8.501, 6.209, 21.249], [0.77, 4.671, 16.79], [7.386, 7.957, 20.964], [7.064, 2.707, 22.776], [7.061, 9.707, 22.773], [6.169, 8.285, 17.24], [4.576, 4.419, 18.699], [5.831, 6.067, 18.627], [2.137, 0.946, 20.952], [9.87, 6.204, 22.722], [8.686, 2.743, 18.999], [8.499, 2.71, 21.245], [3.254, 9.697, 21.251], [3.987, 9.726, 18.975], [7.663, 9.564, 16.278], [0.92, 9.484, 18.188], [9.913, 4.458, 20.76], [2.142, 7.944, 20.959], [7.386, 4.463, 20.965], [2.138, 4.445, 20.954], [0.689, 6.268, 18.773], [9.872, 2.706, 22.717], [5.917, 7.953, 22.358], [3.254, 2.697, 21.246], [3.046, 1.113, 17.132], [7.73, 1.161, 10.594], [6.301, 9.591, 14.753], [8.706, 8.003, 17.18], [0.494, 8.042, 13.679], [5.02, 7.525, 14.972], [4.083, 1.036, 14.444], [2.079, 9.676, 16.318], [8.767, 9.916, 12.574], [10.201, 0.858, 18.562]]}, "structure_after_r2SCAN": {"cell_angstrom": [10.5, 10.5, 28.0], "elements": "Si O O O O Si O Si O O O O O O O O Si O O O O Si Si O Si Si Si Si O O O O O O O O O Si O O O Si Si O O O Si O Si Si Si Si O O Si O O O O O O O Si Si O O Si Si O Si O O Hf O O O Hf O O Hf O Hf Hf Hf O O O Hf Hf Hf O O O O O O O O O O O Hf O Hf Hf O O O Hf Hf O Hf O Hf O O O O O Hf Hf O O O O O Hf O O O O Hf Hf O Hf O O O O O O O Hf Hf O O O O O Sm O Sm Gd Gd", "tags": "1111100110011010000000000111011101111111110010011001101101101011000000012121111111212112121212121221222211211111112122222122211122122111222212221111111111", "positions_angstrom": [[1.592, 0.289, 11.761], [5.696, 2.776, 10.183], [8.85, 4.311, 13.059], [2.366, 6.824, 12.002], [4.712, 0.435, 10.5], [8.188, 0.898, 6.867], [1.486, 5.811, 5.218], [6.053, 1.353, 10.884], [9.489, 6.2, 14.933], [5.612, 6.841, 7.214], [10.018, 4.666, 8.477], [10.087, 1.547, 9.112], [8.087, 3.576, 9.824], [2.063, 1.444, 7.838], [8.719, 9.074, 10.519], [3.98, 1.221, 5.889], [5.26, 0.381, 6.46], [0.76, 6.857, 7.533], [5.217, 0.581, 8.061], [10.128, 4.132, 5.971], [8.543, 2.496, 7.194], [6.962, 6.324, 8.013], [1.515, 7.2, 6.127], [6.756, 0.891, 6.055], [4.861, 9.972, 9.169], [2.055, 5.387, 11.35], [8.959, 2.206, 10.1], [9.83, 1.742, 14.918], [9.312, 0.175, 5.893], [2.367, 9.41, 12.082], [6.179, 4.65, 11.739], [3.484, 4.62, 11.427], [3.102, 7.544, 6.341], [0.114, 0.15, 12.346], [4.528, 3.102, 13.222], [6.299, 1.126, 12.475], [6.249, 9.283, 9.698], [3.22, 2.172, 13.672], [1.67, 0.312, 10.134], [9.893, 2.618, 11.326], [6.39, 5.426, 9.268], [4.719, 4.615, 12.508], [1.259, 4.335, 5.931], [4.125, 8.691, 8.476], [1.575, 5.624, 9.824], [7.865, 5.227, 7.148], [2.407, 1.551, 6.208], [8.474, 0.887, 14.457], [10.173, 7.634, 14.792], [0.943, 5.465, 8.354], [9.067, 4.085, 7.226], [7.795, 9.141, 9.22], [8.257, 4.744, 17.033], [0.387, 9.993, 7.757], [10.201, 3.574, 12.571], [0.088, 2.512, 13.725], [1.448, 0.438, 5.512], [2.393, 1.567, 12.416], [4.691, 5.826, 13.543], [7.754, 7.709, 8.446], [0.92, 4.579, 12.195], [8.077, 10.421, 8.212], [6.603, 4.147, 10.236], [2.074, 8.083, 12.938], [0.643, 8.482, 5.574], [5.111, 9.277, 6.136], [0.287, 9.986, 6.134], [4.492, 8.036, 7.019], [2.027, 2.975, 5.474], [0.948, 0.635, 8.758], [1.867, 4.512, 7.434], [2.427, 2.982, 14.807], [8.577, 9.891, 20.972], [0.441, 0.916, 15.797], [4.696, 9.884, 22.458], [5.98, 0.996, 16.666], [2.19, 3.182, 16.759], [9.265, 3.006, 15.812], [8.466, 0.783, 17.027], [2.064, 6.396, 17.1], [3.582, 7.865, 16.712], [4.752, 8.042, 18.333], [0.743, 1.129, 22.069], [5.964, 1.311, 14.421], [7.462, 1.142, 20.689], [8.784, 6.416, 18.862], [8.952, 9.754, 18.989], [5.994, 1.137, 22.082], [7.518, 6.659, 17.239], [3.334, 6.375, 20.978], [6.755, 3.086, 15.187], [1.888, 9.877, 22.496], [5.925, 3.084, 18.183], [4.697, 6.378, 22.46], [3.448, 6.427, 18.849], [1.889, 6.374, 22.497], [9.038, 8.822, 14.557], [7.142, 6.39, 22.51], [1.892, 2.876, 22.496], [2.998, 8.309, 14.25], [4.747, 4.634, 20.494], [0.745, 8.127, 22.073], [4.743, 1.132, 20.497], [0.744, 4.627, 22.072], [8.182, 4.689, 14.866], [3.495, 2.974, 18.833], [4.7, 2.886, 22.451], [0.809, 2.981, 18.233], [7.546, 2.562, 17.076], [10.137, 8.226, 18.443], [0.814, 7.758, 16.024], [4.618, 1.294, 18.202], [6.837, 6.168, 15.393], [10.034, 4.587, 18.266], [9.99, 1.141, 20.485], [3.47, 4.783, 16.855], [9.994, 8.136, 20.489], [4.747, 8.127, 20.5], [9.947, 9.891, 22.443], [5.993, 4.637, 22.084], [8.58, 6.39, 20.978], [0.892, 4.838, 16.618], [7.465, 8.139, 20.692], [7.143, 2.888, 22.504], [7.139, 9.888, 22.502], [6.273, 8.446, 17.008], [4.706, 4.639, 18.457], [5.931, 6.253, 18.367], [2.216, 1.127, 20.681], [9.948, 6.385, 22.451], [8.755, 2.932, 18.779], [8.578, 2.891, 20.974], [3.333, 9.878, 20.979], [4.089, 9.896, 18.729], [7.79, 9.723, 15.989], [1.026, 9.579, 17.986], [9.991, 4.639, 20.488], [2.22, 8.126, 20.688], [7.464, 4.644, 20.694], [2.216, 4.626, 20.683], [0.769, 6.441, 18.553], [9.95, 2.887, 22.445], [5.996, 8.134, 22.087], [3.332, 2.879, 20.974], [3.061, 1.297, 17.001], [7.73, 1.161, 10.54], [6.37, 9.741, 14.546], [8.807, 8.177, 16.912], [0.537, 7.884, 13.432], [5.097, 7.615, 14.757], [4.003, 0.926, 14.418], [2.201, 9.862, 16.004], [8.641, 10.016, 12.452], [10.297, 0.98, 18.268]]}, "notes_on_the_results": {"known_limit": "Where our DFT code holds a lanthanide's 4f shell in the core, it uses pslibrary's PAW files with an added f projector. That projector was set by agreement with VASP, so a repeat in VASP isn't wholly independent. "}, "run_times": ["melt and quench of 2 cells with the learned potential PET-MAD, 64 runs (154 atoms): 2,703 to 4,880 s each on 4 vCPUs (AMD EPYC).", "r²SCAN relaxation in VASP, 128 runs (154 atoms): 825 to 3,685 s each on 16 vCPUs (AMD EPYC, Intel Xeon).", "HSE06 single point in VASP, 4 runs (154 atoms): 1,452 to 1,565 s each on 16 vCPUs (AMD EPYC)."]}